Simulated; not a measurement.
{"formula": "MgSn2O3", "space_group": "Pnma", "property": "refractive index and optical absorption", "method": {"name": "r²SCAN by independent particles, moved to HSE06's gap, without excitons, local fields, phonons or spin–orbit coupling", "program": "dft", "known_error": "In our tests on 54 crystals with direct gaps over 1.2 eV, it missed the refractive index measured below the gap by 3% on average, while Abbe numbers were about a quarter too high, and absorption near the edge was often only half the measured."}, "notes": ["The onsets share the error of HSE06's gap. In our tests on 31 oxides and halides of Zn, Cd, Ga, In, Ge, Sn or Sb, HSE06's gap was nearly always narrower than the measured one, by 0.55 eV on average.", "The remaining notes are on the crystal's structure and ground state.", "The gap in r²SCAN is typically 20 to 30% too narrow, by our tests."], "caution": "Some of these results are doubtful; see the notes after them.", "structure": {"cell": {"a": 6.298, "b": 3.62, "c": 16.485}, "sites": [["Mg", "4c", 0.2205, 0.25, 0.1681], ["Sn", "4c", 0.2677, 0.25, 0.5037], ["Sn", "4c", 0.3571, 0.25, 0.8326], ["O", "4c", 0.0409, 0.25, 0.2675], ["O", "4c", 0.088, 0.25, 0.0513], ["O", "4c", 0.1771, 0.25, 0.6346]], "relaxed_in": "r²SCAN", "starting_structure": "a calculated one from the Open Quantum Materials Database"}, "values": {"refractive_index_at_long_wavelengths": 2.51, "electronic_permittivity": 6.34, "refractive_index_at_589_nm": 3.02, "refractive_index_at_589_nm_by_polarisation": {"along a": 2.41, "along b": 2.99, "along c": 3.65}, "birefringence_at_long_wavelengths": 0.411, "birefringence_at_589_nm": 1.245, "abbe_number": null, "onset_of_direct_absorption_at_1_per_μm_eV": 2.04, "onset_above_band_gap_eV": 0.41, "onset_of_direct_absorption_at_10_per_μm_eV": 2.64, "direct_absorption_at_589_nm_per_μm": 3.7, "efficiency_of_an_ideal_solar_cell_0.5_μm_thick_by_direct_absorption_percent": 16.4}, "ground_state": {"method": "r²SCAN", "program": "dft", "energy_above_hull_meV_per_atom": 101, "magnetic_order": "none"}, "notes_on_the_results": {"notes": ["Every transition is moved up by 0.37 eV, which makes the least direct gap 2.03 eV, as in HSE06. The band gap in HSE06 is 1.62 eV, and without phonons nothing is absorbed between the two.", "The transition across r²SCAN's least direct gap, at Γ, is allowed: its Kane energy 2|p|²/m is 2.37 eV, as a mean over polarisations (0.00 along a, 0.00 along b and 7.1 along c).", "Some polarisation reaches 1 per μm at 2.03 eV, and at 2.87 eV all of them do, a spread of 0.84 eV. By axis, it is first reached at 2.66 eV along a, 2.87 eV along b and 2.03 eV along c.", "Up to 9 eV, the mean ε₂, smoothed, has peaks of 7.6 at 3.2 eV, 7.8 at 4.0 eV and 4.6 at 6.6 eV.", "Light of 589 nm lies above the direct gap, so the index there is the real part of a complex one, which we haven't tested and which can change fast with the wavelength. The mean index rises by 0.1722 from 656 to 486 nm, for an Abbe number of 11.7, which doesn't count, since the crystal absorbs at or near those wavelengths.", "The mean indices, the absorption, its onsets and the efficiency are from n and k averaged over the three principal polarisations, whose permittivities are the eigenvalues of the complex tensor. The electronic permittivity is the mean of those eigenvalues in the static limit, and so needn't be the mean index squared. At 589 nm the three polarisations have indices of 2.41, 2.99 and 3.65, and coefficients 4πk/λ of under 0.01, under 0.01 and 11 per μm. Where the polarisations differ much, a real film or powder can be far from their mean, depending on its grains' size and orientation.", "Sunlight (AM1.5G) offers 24.7 mA/cm² above the band gap of 1.62 eV, of which a film 500 nm thick on a mirror, with no reflection at its front, absorbs 13.6 by direct transitions. With only the radiative loss of a perfect absorber with that gap, a film's efficiency would be 16.4%. With so indirect a gap a real film also absorbs with a phonon's help, as silicon does, and could be far more efficient."]}, "run_times": {"this_property": ["HSE06 single point with band energies (24 atoms, 64 k-points, bands at 1 k-point): 84 s on 32 vCPUs (Intel Xeon).", "r²SCAN single point with independent-particle optics, 2 runs (24 atoms, 48 k-points): 32 s (1 k-point for the optics, 36 empty bands) and 14 min (78 empty bands) on 4 vCPUs (AMD EPYC).", "Together these used 1.7 vCPU-hours."]}}